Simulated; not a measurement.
{"formula": "MnPt5Zn2", "space_group": "I4/mmm", "property": "magnetic ground state among collinear orders", "method": {"name": "r²SCAN", "program": "dft", "known_error": "On metals of V to Ni other than oxides and halides in our tests, it told rightly whether a magnet has a net moment or is an antiferromagnet in 82 of 96, made strong magnets' net moments 14% too large on average, and gave moments to 13 of 22 that have no magnetic order. Its competing phases and elements may have used any of our builds. Put on one zero, their energies agreed within 0.13 meV per atom in nine of ten, but about one magnetic run in fifty ended in another state."}, "notes": ["The moments are spins alone, and a site's is that within a sphere whose radius is about 0.4 of its atom's shortest bond.", "A label such as Pt1 counts that element's sites, in the structure's order.", "The values with spin–orbit coupling rest on a further run, with no atom moved and the spins started along c. All the others leave it out.", "Plain r²SCAN's moments in the antiferromagnetic metals that we tested were about right where the measured ones are large, but 1 to 2 μB too high where those are about 2 μB or less. Plain r²SCAN also gives moments, small or large, to many metals that have no magnetic order."], "caution": "Some of these results are doubtful; see the notes after them.", "structure": {"cell": {"a": 3.988, "c": 14.707}, "sites": [["Mn", "2a", 0, 0, 0], ["Pt", "2b", 0, 0, 0.5], ["Pt", "8g", 0, 0.5, 0.132], ["Zn", "4e", 0, 0, 0.2498]], "relaxed_in": "r²SCAN", "starting_structure": "a calculated one from the Alexandria database"}, "values": {"magnetic_order": "antiferromagnetic", "kind_of_order_is_decided_in_this_method": true, "net_moment_μB_per_formula_unit": 0.0, "site_moments_μB": {"Mn": [4.15, -4.15], "Pt1": [0.17, -0.17], "Pt2": [0.08, -0.08]}, "with_spin_orbit": {"sizes_of_spin_moments_μB": {"Mn": 4.15, "Pt": 0.09}}, "without_it_on_the_same_k_points": {"sizes_of_spin_moments_μB": {"Mn": 4.16, "Pt": 0.12}}, "list_of_orders": [{"order": "the ground state's order (spins opposed in none of the Mn–Mn pairs at 3.98 Å and all at 7.89 Å)", "energy_meV_per_magnetic_atom": -22}, {"order": "spins opposed in half of the Mn–Mn pairs at 3.98 Å and half at 7.89 Å", "energy_meV_per_magnetic_atom": -11.9}, {"order": "parallel spins", "energy_meV_per_magnetic_atom": 0}, {"order": "spins opposed in all of the Mn–Mn pairs at 3.98 Å and half at 7.89 Å", "energy_meV_per_magnetic_atom": 53}]}, "ground_state": {"method": "r²SCAN", "program": "dft", "energy_above_hull_meV_per_atom": 32}, "notes_on_the_results": {"notes": ["By their coarse meshes of k-points, the list's energies can be several meV off.", "Spins are parallel out to 5.64 Å, and opposed in all of the Mn–Mn pairs at 7.88 Å and in none at 7.98 Å. The spins form alternating (001) layers, 7.4 Å apart.", "This is the lowest state found from four collinear starts. The list's distances and energies, per Mn, are from rougher runs with fewer k-points, on the structure relaxed from parallel spins. With the two compared states relaxed and with the full k-points, this state lies 19.8 meV per Mn below parallel spins."]}}